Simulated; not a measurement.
{"formula": "Cu2BeSiS4", "space_group": "I-42m", "property": "point defect", "of": {"defect": "interstitial H"}, "method": {"name": "HSE06 supercell at one k-point, with the atoms held where r²SCAN left them after a search in PBEsol, and corrected for its size", "program": "VASP 6.6.1, with our DFT code for the band gap and the permittivities, and pydefect 0.10.1 for the correction", "known_error": "Hydrogen's levels were 0.09 eV from measured ones on average in eight semiconductors."}, "notes": ["Charges from +1 to −1 were calculated, in a supercell of 48 atoms whose images lie 9.5 Å apart. There, at one mean-value k-point, away from Γ, VASP relaxed eleven defect structures with PBEsol, and then, with r²SCAN, the best at each charge that the defect held. A relaxation stops, often at its first step in the second functional, once it is predicted to gain under 4 meV more in the first or 8 meV in the second, and that gain is counted. One that runs out of steps may have up to 50 meV left. The size correction (after Kumagai and Oba) uses a static permittivity of 8.3 to 8.8 by axis.", "Only its likeliest places were calculated, so a lower one may have been missed. Only the nearest neighbours are listed, so longer bonds may be left out.", "The remaining notes are on the crystal's structure and ground state.", "r²SCAN puts Cu's and Ag's filled d levels too high, so such a compound's gap is typically 0.6 to 1.1 eV too narrow, and can close."], "caution": "Some of these results are doubtful; see the notes after them.", "structure": {"cell": {"a": 5.005, "c": 10.596}, "sites": [["Cu", "4d", 0, 0.5, 0.25], ["Be", "2a", 0, 0, 0], ["Si", "2b", 0, 0, 0.5], ["S", "8i", 0.2493, 0.2493, 0.1158]], "relaxed_in": "r²SCAN", "starting_structure": "a calculated one, made by putting other elements into a structure from the Materials Project or the Crystallography Open Database and relaxing it with the learned potential PET-OMat"}, "values": {"host_band_gap_eV": 2.71, "stable_charges": [1, -1], "transition_levels": [{"charges": "+1/-1", "above_valence_band_eV": 1.02, "below_conduction_band_eV": 1.69}]}, "ground_state": {"method": "r²SCAN", "program": "our DFT code", "energy_above_hull_meV_per_atom": 35, "magnetic_order": "none"}, "notes_on_the_results": {"notes": ["VASP then ran HSE06 on three of the defect's structures and on the perfect cell, with the atoms held. Those are the states that were stable in r²SCAN or might become so, and the hybrid hasn't tested any other charge. The valence-band top is the perfect cell's highest level, moved by r²SCAN's step from its k-point to the true top, and the gap of 2.7 eV is HSE06's by our DFT code.", "As the Fermi level rises through the gap, the defect's charge goes from +1 to −1. (+1/−1) lies 1.02 eV above the valence-band top and 1.69 eV below the conduction-band bottom. It takes more than one electron at once (negative U), and there the charge 0 lies 0.99 eV higher.", "Counting from the valence-band top, the study from r²SCAN's energies, in the same gap, has (+1/−1) at 1.04 eV.", "At a charge of +1, it has 1 S at 1.39 Å, and one Cu atom has moved 0.8 Å away from it. At a charge of −1, it has 1 Be at 1.58 Å and 1 Si at 1.59 Å.", "HSE06 often makes so wide a gap too narrow, by a few tenths of an eV or, in the widest, by over 2 eV, so levels may lie further from one edge or both than is given, and one just inside the true gap may be missed.", "The remaining notes are on the crystal's structure and ground state.", "The crystal lies 35 meV per atom above another structure of this formula, one from our own calculations in space group I-4."]}, "run_times": {"this_property": ["Our DFT code, r²SCAN single point (8 atoms, 75 k-points): 7 s on 4 vCPUs (AMD EPYC).", "Our DFT code, HSE06 single point with band energies (8 atoms, 75 k-points, bands at 4 k-points): 46 s on 16 vCPUs (AMD EPYC).", "Our DFT code, r²SCAN single point with band energies (8 atoms, 147 k-points, bands at 4 k-points): 11 s on 4 vCPUs (AMD EPYC).", "Our DFT code, r²SCAN DFPT Γ-point phonons, permittivity and Born charges with their ground state (8 atoms, 128 k-points, further k-points of its own for the field's response): 20 s on 16 vCPUs (AMD EPYC).", "pydefect, finite-size charge corrections, 20 runs: 2 to 4 s each on 4 vCPUs, summing to 54 s.", "Its runs, timed or not, include those on the perfect crystal, and the semilocal search for the defect's structures."]}}